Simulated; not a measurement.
{"formula": "NbFeRuZn", "space_group": "I-4m2", "property": "electric field gradients and quadrupole couplings", "method": {"name": "r²SCAN", "program": "dft", "known_error": "In our tests on 74 crystals, none a known magnet or with a U, 83 quadrupole couplings lay typically 10% from the measured ones, but small ones can be far off, and in four salts with nearly degenerate d orbitals Fe's Mössbauer splittings were mostly 1.6 to 3 times too large."}, "notes": ["The gradients are for atoms at rest. Vzz is the tensor's principal value of largest size. A coupling is the size of eQVzz/h, for the isotope's tabulated quadrupole moment Q (Stone, IAEA, INDC(NDS)-0833, 2021).", "The gradients are those of the magnetic state, whose order, uneven filling of the orbitals or slight distortion can give a site a gradient or an asymmetry that the structure's symmetry forbids. Where it makes a site's atoms differ, the largest is given. An NQR line leaves out the hyperfine field of that order, which would split it.", "The remaining notes are on the crystal's structure and ground state.", "r²SCAN puts the magnetic metals Cr, Fe and Co too low in energy beside many of their compounds, so one that has been made can seem unstable, most of all where that element is among its competing phases.", "r²SCAN can give a metal moments that are too large, or that the real one lacks, and can choose the wrong order."], "caution": "Some of these results are doubtful; see the notes after them.", "structure": {"cell": {"a": 4.382, "c": 5.911}, "sites": [["Nb", "2a", 0, 0, 0], ["Fe", "2c", 0, 0.5, 0.25], ["Ru", "2d", 0, 0.5, 0.75], ["Zn", "2b", 0, 0, 0.5]], "relaxed_in": "r²SCAN", "starting_structure": "a calculated one from the Open Quantum Materials Database"}, "values": {"sites": {"Nb": {"Vzz_1e21_V_per_m2": 1.87, "asymmetry": 0.0, "Vzz_axis": "along c (towards a neighbouring Zn)", "isotope": "93Nb", "quadrupole_coupling_size_MHz": 14.5, "highest_NQR_line_MHz": 2.41}, "Fe": {"Vzz_1e21_V_per_m2": 2.84, "asymmetry": 0.0}, "Ru": {"Vzz_1e21_V_per_m2": 1.78, "asymmetry": 0.0, "isotope": "101Ru", "quadrupole_coupling_size_MHz": 19.8, "highest_NQR_line_MHz": 5.95}, "Zn": {"Vzz_1e21_V_per_m2": 0.09, "asymmetry": 0.0, "isotope": "67Zn", "quadrupole_coupling_size_MHz": 0.261, "highest_NQR_line_MHz": 0.078}}}, "ground_state": {"method": "r²SCAN", "program": "dft", "energy_above_hull_meV_per_atom": 122, "magnetic_order": "antiferromagnetic"}, "notes_on_the_results": {"notes": ["By Löwdin's projections, Nb's d orbitals hold 4.53 electrons, and dxy + dx²−y² − (dxz + dyz)/2 − dz² is +0.01, with z along the axis of Vzz. These counts move charge from anions to cations, so they compare only between sites with like neighbours, and to about 0.03 electron. A positive imbalance makes Vzz more positive, but uneven p orbitals, which aren't counted, often outweigh it.", "At Fe, Ru and Zn, a coarser mesh of k-points may change the gradient by up to a quarter, or by 0.04 × 10²¹ V/m² where it is small.", "The remaining notes are on the crystal's structure and ground state.", "The crystal's relaxation began in space group F-43m with 4 atoms in the primitive cell, and didn't keep that symmetry."]}, "run_times": {"this_property": ["r²SCAN single point with electric field gradients, 2 runs (8 atoms, spin-polarised): 64 s (1,694 k-points) and 1.7 min (3,380 k-points) on 16 vCPUs (AMD EPYC).", "r²SCAN single point (8 atoms, 768 k-points, spin-polarised): 2.5 min on 4 vCPUs (Intel Xeon).", "Together these used 54 vCPU-minutes."]}}